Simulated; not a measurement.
{"formula": "MnPaTeS2", "space_group": "P2_1/m", "property": "effective masses", "method": {"name": "r²SCAN without spin–orbit coupling or phonons, as the bare bands' conductivity masses, averaged over each edge's carriers at 300 K", "program": "The DFT code and BoltzTraP2 26.3.1"}, "notes": ["A carrier's mass is the harmonic mean over directions.", "The distance to the next band is the least at one k-point, among the states within 0.1 eV of the edge.", "The moments are held in their order, which a real crystal may have lost at 300 K. Another order, even of nearly the same energy, can halve or double a heavy mass.", "Values are capped at 50 mₑ. A heavier mass is only rough, and the interpolation's noise can make it far too light.", "In reality an actinide's 5f bands are much changed by spin–orbit coupling and by correlation, which are left out, so the figures for any edge that is made of them are only a rough guide.", "The remaining notes are on the crystal's structure and ground state.", "Few compounds of Pa have been made, so a missing competing phase is likelier than usual.", "A partly filled 5f shell has several states in r²SCAN, and a calculation can end in one that is up to 0.1 eV per atom above the lowest, with another gap and another ranking of the magnetic orders.", "r²SCAN puts the filled 5f levels of protactinium too high and the empty ones too low, so the real gap may be much wider than r²SCAN's.", "r²SCAN can choose the wrong magnetic order, or give one to a crystal that really has none."], "caution": "Some of these results are doubtful; see the notes after them.", "values": {"electron_mass_mₑ": 12, "electron_masses_by_direction_mₑ": {"along b": 5.1, "along c": 21, "normal to the bc plane": "over 50"}, "electron_density_of_states_mass_mₑ": 12, "effective_density_of_conduction_states_at_300_K_per_cm3": 1.1e+21, "distance_to_the_next_conduction_band_of_its_spin_eV": 0.0, "hole_mass_mₑ": 2.9, "hole_masses_by_direction_mₑ": {"along b": 1.9, "along c": 2.1, "normal to the bc plane": "over 50"}, "hole_density_of_states_mass_mₑ": 2.8, "effective_density_of_valence_states_at_300_K_per_cm3": 1.2e+20, "distance_to_the_next_valence_band_of_its_spin_eV": 0.27}, "structure": {"cell": {"a": 7.798, "b": 3.916, "c": 8.414, "beta": 111.17}, "sites": [["Mn", "2e", 0.1765, 0.25, 0.1799], ["Pa", "2e", 0.7818, 0.25, 0.2791], ["Te", "2e", 0.5663, 0.25, 0.8403], ["S", "2e", 0.0643, 0.25, 0.8619], ["S", "2e", 0.1707, 0.25, 0.4735]], "relaxed_in": "r²SCAN", "starting_structure": "a calculated one from the Alexandria database"}, "ground_state": {"method": "r²SCAN", "program": "dft", "energy_above_hull_meV_per_atom": 69, "magnetic_order": "antiferromagnetic"}, "notes_on_the_results": {"notes": ["Electrons: 5.09 mₑ along b, 21.4 along c and 420 normal to the bc plane, with a harmonic mean of 12.2. Their density-of-states mass, with all bands and valleys, is 12.2 mₑ. At the edge's own wavevector, the next band of its spin lies 0.05 eV higher. Among the states within 0.1 eV of the edge, that vertical distance falls to zero.", "Holes: 1.85 mₑ along b, 2.11 along c and 77 normal to the bc plane, with a harmonic mean of 2.92. Their density-of-states mass, with all bands and valleys, is 2.76 mₑ. At the edge's own wavevector, the next band of its spin lies 0.49 eV lower. Among the states within 0.1 eV of the edge, that vertical distance falls to about 0.27 eV.", "The gap of these bands, 0.28 eV, is well under HSE06's, 0.84, so their edges may be other states than the real ones, or have other shapes.", "The real crystal may be a metal, without these band edges.", "The magnetic cell is twice as large as the crystal's primitive cell. That folds the bands, so the next band can be the same one, brought from another wavevector.", "The remaining notes are on the crystal's structure and ground state.", "The ground state's moments on protactinium are the spins alone, without the orbital moments that spin–orbit coupling brings. The real moments on protactinium, and their order, may be quite different, or they may vanish."], "on_the_method": {"known_error": "We have no test on magnets or on bands as narrow as its electrons', whose masses depend strongly on the functional, and whose real carriers often hop as small polarons."}}, "run_times": {"this_property": ["r²SCAN single point with band energies, 6 runs (20 atoms, 80 k-points, spin-polarised): from 37 s (bands at 39 k-points) to 3.2 min (bands at 320 k-points) on 16 vCPUs (Intel Xeon), summing to 9.5 min.", "BoltzTraP2, band interpolation and Boltzmann transport (20 atoms, 24 bands, 279 irreducible k-points): 6 s on 4 vCPUs (Intel Xeon).", "Together these used 2.5 vCPU-hours."]}}